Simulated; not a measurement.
{"material": "amorphous Ti₀.₉P₀.₁O₂.₀₅ on InP", "family": "amorphous insulators on silicon, germanium and other cubic channels", "design": {"channel": "InP", "host": "Ti", "guest": "P", "share": 0.1, "nitrogen": 0}, "what": "one periodic stack of amorphous Ti₀.₉P₀.₁O₂.₀₅ and InP(001), with two interfaces", "formula": "In48Ti40O102P44", "method": "A stack is periodic, with two abrupt interfaces on InP(001), and has no native oxide, interlayer, hydrogen or fixed charge. Both of the channel's faces end in In. The insulator has just enough extra anions to take the electrons of the faces' cut bonds. The insulator was melted and quenched between the faces by the learned potential PET-MAD, with every mass set to 25 u, under restraints that keep the channel whole, its back bonds free of anions, the anions apart and the film unpolarised. Then r²SCAN relaxed it for up to about eight steps at one k-point, with the channel's inner planes held, and lined up the two sides by the potentials at their atoms. The insulator's edges are medians over 6 cells of the glass alone, which PET-MAD quenched and r²SCAN relaxed. They are from PBE0 with 1/ε∞ of exact exchange, in one snapshot of PET-MAD's zero-point and 300 K vibrations. The channel's edges are HSE06's at r²SCAN's lattice, with the valence edge raised as spin–orbit coupling raises r²SCAN's. The code is our DFT code, but for the channel's lattice and spin–orbit shift and the glass's ε∞, which are VASP's.", "check_against_measurements": {"summary": "This method failed its check, against internal photoemission from one group on 12 channels and photoemission from seven groups on silicon. Between channels, a change in the insulator's conduction edge over the channel's valence edge was 0.68 eV off (root mean square), where 0.5 was allowed and predicting no change gives 0.70. A change of insulator was 0.69 eV off for electrons, against 0.64, and 0.87 for holes, against 0.92. Without silica, both were about twice as far off as predicting no change. Against internal photoemission, the conduction edges of insulators other than silica lay 0.5 eV too low on silicon, on average, and 0.5 eV too high on germanium. Barriers for holes were 0.7 eV too high on average, and Al₂O₃'s and HfO₂'s on silicon 0.9 to 2.3 eV too high. Nine of the alloy channels weren't compared, SiGe among them. The channel's gap, which the barrier for electrons subtracts, is unchecked, as are the density, the permittivity and the bonds.", "properties": {}}, "caveats": ["The potential feels no long-range field, and it sets where the ions near the interface end up, and so the interface's dipole. Melting eight pairs again in r²SCAN moved their mean barriers by up to 0.7 eV, and the standard errors leave that out.", "A stack has a gap if r²SCAN gives it over 0.3 eV at its one k-point. The others are averaged in, and the mean is unsound if they are the majority.", "By our own rule, a cell is partly crystallised if its cations' strongest Bragg peak is over half a perfect crystal's. Glassy ones have 0.15 to 0.4 of it, and some lie between.", "The hybrid's gaps of these glasses can miss those of real films by about 2 eV either way. Silica's is 9.9 eV against a measured 8.9 (Afanas'ev and Stesmans, 2000)."], "this_stack": {"electron_barrier_ev": 1.543, "hole_barrier_ev": 2.238, "r2scan_gap_at_one_k_point_ev": 1.726}, "mean_of_all_stacks": {"electron_barrier_ev": 1.462, "hole_barrier_ev": 2.32, "percent_with_a_gap": 100.0}, "partly_crystallised": false, "strongest_bragg_peak_of_the_cations": 0.198, "mean_atom_of_the_channel_faces": {"bonds_to_insulator_anions": 2.5, "bonds_to_insulator_cations": 0.375, "bonds_along_the_face": 0.0, "share_with_under_four_bonds": 0.0}, "largest_force_left_ev_angstrom": 0.085, "quench_ps": 14.1, "structure_from_learned_potential": {"lattice_angstrom": [[11.81, 0.0, 0.0], [0.0, 11.81, 0.0], [0.0, 0.0, 31.766]], "sites_fractional": [["In", 0.9882, 0.0148, 0.4614], ["In", 0.2348, 0.2369, 0.4579], ["In", 0.0147, 0.4804, 0.4723], ["In", 0.2552, 0.7529, 0.4631], ["In", 0.5052, 0.983, 0.4704], ["In", 0.7596, 0.2513, 0.4741], ["In", 0.4683, 0.4758, 0.4612], ["In", 0.7775, 0.7669, 0.4686], ["P", 0.1204, 0.3712, 0.4134], ["P", 0.3834, 0.1166, 0.4216], ["P", 0.1201, 0.8794, 0.4208], ["P", 0.3687, 0.623, 0.4149], ["P", 0.6266, 0.3725, 0.4229], ["P", 0.8598, 0.1321, 0.4152], ["P", 0.6288, 0.8662, 0.4199], ["P", 0.8838, 0.6174, 0.4259], ["In", 0.9941, 0.2466, 0.37], ["In", 0.2505, 0.9983, 0.3732], ["In", 0.9989, 0.7467, 0.3744], ["In", 0.2462, 0.4986, 0.37], ["In", 0.5026, 0.2499, 0.3737], ["In", 0.7435, 0.9956, 0.3717], ["In", 0.5004, 0.7478, 0.3722], ["In", 0.7499, 0.5021, 0.3755], ["P", 0.125, 0.125, 0.3253], ["P", 0.375, 0.375, 0.3253], ["P", 0.125, 0.625, 0.3253], ["P", 0.375, 0.875, 0.3253], ["P", 0.625, 0.125, 0.3253], ["P", 0.875, 0.375, 0.3253], ["P", 0.625, 0.625, 0.3253], ["P", 0.875, 0.875, 0.3253], ["In", 0.0, 0.0, 0.2788], ["In", 0.25, 0.25, 0.2788], ["In", 0.0, 0.5, 0.2788], ["In", 0.25, 0.75, 0.2788], ["In", 0.5, 0.0, 0.2788], ["In", 0.75, 0.25, 0.2788], ["In", 0.5, 0.5, 0.2788], ["In", 0.75, 0.75, 0.2788], ["P", 0.125, 0.375, 0.2324], ["P", 0.375, 0.125, 0.2324], ["P", 0.125, 0.875, 0.2324], ["P", 0.375, 0.625, 0.2324], ["P", 0.625, 0.375, 0.2324], ["P", 0.875, 0.125, 0.2324], ["P", 0.625, 0.875, 0.2324], ["P", 0.875, 0.625, 0.2324], ["In", 0.0, 0.25, 0.1859], ["In", 0.25, 0.0, 0.1859], ["In", 0.0, 0.75, 0.1859], ["In", 0.25, 0.5, 0.1859], ["In", 0.5, 0.25, 0.1859], ["In", 0.75, 0.0, 0.1859], ["In", 0.5, 0.75, 0.1859], ["In", 0.75, 0.5, 0.1859], ["P", 0.125, 0.125, 0.1394], ["P", 0.375, 0.375, 0.1394], ["P", 0.125, 0.625, 0.1394], ["P", 0.375, 0.875, 0.1394], ["P", 0.625, 0.125, 0.1394], ["P", 0.875, 0.375, 0.1394], ["P", 0.625, 0.625, 0.1394], ["P", 0.875, 0.875, 0.1394], ["In", 0.006, 0.9938, 0.0917], ["In", 0.2491, 0.2504, 0.0945], ["In", 0.0001, 0.4983, 0.0943], ["In", 0.2513, 0.7501, 0.0919], ["In", 0.4946, 0.0029, 0.0944], ["In", 0.7543, 0.2487, 0.0955], ["In", 0.5029, 0.5003, 0.0914], ["In", 0.7479, 0.7496, 0.0923], ["P", 0.1212, 0.3689, 0.0494], ["P", 0.373, 0.13, 0.0469], ["P", 0.1444, 0.8882, 0.043], ["P", 0.3679, 0.615, 0.0431], ["P", 0.6483, 0.3825, 0.0484], ["P", 0.8766, 0.1255, 0.0491], ["P", 0.6118, 0.8734, 0.0482], ["P", 0.8793, 0.6235, 0.0464], ["In", 0.0061, 0.2416, 0.0016], ["In", 0.263, 0.036, 0.9848], ["In", 0.0375, 0.7287, 0.01], ["In", 0.236, 0.4864, 0.998], ["In", 0.5192, 0.2502, 0.0103], ["In", 0.7319, 0.0139, 0.009], ["In", 0.4704, 0.7673, 0.0018], ["In", 0.8002, 0.4753, 0.9967], ["O", 0.4896, 0.4014, 0.7498], ["O", 0.8391, 0.9213, 0.9738], ["O", 0.1603, 0.5142, 0.8934], ["O", 0.5535, 0.7102, 0.9508], ["O", 0.2728, 0.3509, 0.9597], ["Ti", 0.9942, 0.2116, 0.7301], ["O", 0.8737, 0.8539, 0.75], ["O", 0.3943, 0.1037, 0.747], ["O", 0.9292, 0.5232, 0.9107], ["O", 0.9247, 0.6837, 0.7054], ["O", 0.2337, 0.4674, 0.7096], ["Ti", 0.6991, 0.4571, 0.6591], ["O", 0.0278, 0.978, 0.6127], ["Ti", 0.9497, 0.1422, 0.8382], ["O", 0.9898, 0.0574, 0.7148], ["O", 0.353, 0.5915, 0.6444], ["Ti", 0.2914, 0.849, 0.9158], ["O", 0.4754, 0.8029, 0.5622], ["O", 0.2815, 0.9793, 0.6862], ["Ti", 0.2255, 0.4659, 0.8452], ["O", 0.0917, 0.0937, 0.8477], ["O", 0.9051, 0.3431, 0.4957], ["O", 0.8466, 0.9081, 0.582], ["Ti", 0.0233, 0.4148, 0.7967], ["Ti", 0.8948, 0.3656, 0.9037], ["O", 0.3637, 0.8794, 0.4887], ["O", 0.5629, 0.5837, 0.5879], ["O", 0.2492, 0.2374, 0.5634], ["O", 0.1066, 0.1334, 0.9661], ["O", 0.2061, 0.7287, 0.9145], ["O", 0.2534, 0.7079, 0.7161], ["O", 0.2008, 0.9759, 0.9222], ["O", 0.0438, 0.6113, 0.5491], ["Ti", 0.6073, 0.401, 0.9206], ["O", 0.906, 0.3538, 0.9668], ["P", 0.9285, 0.8867, 0.6181], ["O", 0.1489, 0.3284, 0.8267], ["Ti", 0.7994, 0.0002, 0.5347], ["O", 0.2668, 0.0474, 0.8073], ["O", 0.6652, 0.1262, 0.6861], ["O", 0.9705, 0.9829, 0.9062], ["Ti", 0.1859, 0.9672, 0.6362], ["Ti", 0.281, 0.1345, 0.7022], ["O", 0.3744, 0.3863, 0.5904], ["O", 0.0976, 0.1458, 0.4885], ["O", 0.536, 0.2424, 0.9], ["O", 0.8597, 0.1273, 0.6373], ["O", 0.6225, 0.2338, 0.5146], ["Ti", 0.7028, 0.1755, 0.6309], ["P", 0.7144, 0.1417, 0.7308], ["O", 0.6262, 0.2027, 0.7583], ["Ti", 0.8995, 0.5826, 0.8522], ["O", 0.9578, 0.2165, 0.8917], ["O", 0.7307, 0.0239, 0.751], ["Ti", 0.6739, 0.6965, 0.8196], ["Ti", 0.0001, 0.1593, 0.6302], ["O", 0.5602, 0.1877, 0.6044], ["O", 0.7064, 0.6596, 0.7582], ["O", 0.8523, 0.0228, 0.8259], ["Ti", 0.526, 0.8951, 0.8527], ["O", 0.7651, 0.7627, 0.917], ["O", 0.548, 0.5184, 0.8906], ["O", 0.3459, 0.5377, 0.8203], ["O", 0.1197, 0.5256, 0.8076], ["O", 0.0037, 0.2278, 0.5796], ["Ti", 0.2226, 0.8547, 0.7226], ["O", 0.578, 0.741, 0.8656], ["O", 0.1169, 0.3644, 0.5164], ["Ti", 0.3306, 0.5858, 0.7005], ["O", 0.3593, 0.8744, 0.9689], ["Ti", 0.0084, 0.2433, 0.5232], ["Ti", 0.3709, 0.9004, 0.5476], ["Ti", 0.2666, 0.3796, 0.5401], ["Ti", 0.6496, 0.6608, 0.9137], ["P", 0.3705, 0.0116, 0.7816], ["O", 0.4885, 0.5959, 0.5059], ["O", 0.3596, 0.3961, 0.878], ["O", 0.7254, 0.0932, 0.5777], ["P", 0.1603, 0.6242, 0.532], ["O", 0.8823, 0.1231, 0.5149], ["O", 0.5746, 0.9866, 0.8938], ["O", 0.9257, 0.4145, 0.8454], ["O", 0.2463, 0.5373, 0.5513], ["O", 0.3574, 0.2505, 0.8071], ["O", 0.7983, 0.5706, 0.6418], ["Ti", 0.9844, 0.9078, 0.712], ["O", 0.4766, 0.6117, 0.7207], ["O", 0.5498, 0.3479, 0.8255], ["O", 0.272, 0.9269, 0.5929], ["O", 0.3848, 0.8601, 0.8709], ["O", 0.4977, 0.3647, 0.9603], ["O", 0.0082, 0.268, 0.6743], ["O", 0.9137, 0.5623, 0.7897], ["Ti", 0.4537, 0.5064, 0.615], ["Ti", 0.9325, 0.6364, 0.6517], ["Ti", 0.4757, 0.4778, 0.8406], ["O", 0.6235, 0.1255, 0.9756], ["O", 0.4524, 0.0344, 0.5378], ["O", 0.7452, 0.5999, 0.8598], ["Ti", 0.2877, 0.2666, 0.6191], ["O", 0.1536, 0.5967, 0.4824], ["O", 0.4742, 0.0038, 0.8106], ["Ti", 0.8581, 0.6833, 0.7591], ["O", 0.3613, 0.2251, 0.6691], ["O", 0.2553, 0.1947, 0.889], ["O", 0.6886, 0.5179, 0.9491], ["O", 0.1623, 0.1924, 0.73], ["Ti", 0.3584, 0.2899, 0.9205], ["O", 0.971, 0.2286, 0.7925], ["O", 0.6992, 0.4669, 0.7151], ["O", 0.9705, 0.7631, 0.6158], ["O", 0.0991, 0.8761, 0.7526], ["O", 0.8255, 0.2077, 0.7296], ["O", 0.6594, 0.0031, 0.5109], ["O", 0.8812, 0.9019, 0.6625], ["O", 0.5695, 0.5724, 0.805], ["O", 0.9989, 0.6889, 0.8694], ["O", 0.0355, 0.5253, 0.6591], ["Ti", 0.5853, 0.1273, 0.5519], ["O", 0.3448, 0.8979, 0.7608], ["Ti", 0.084, 0.0789, 0.9092], ["O", 0.741, 0.322, 0.6376], ["Ti", 0.4958, 0.2754, 0.7799], ["O", 0.7469, 0.3414, 0.9026], ["Ti", 0.5819, 0.532, 0.7463], ["O", 0.3465, 0.3622, 0.4911], ["O", 0.5442, 0.4494, 0.6541], ["O", 0.9913, 0.7583, 0.9487], ["O", 0.2206, 0.7419, 0.5307], ["O", 0.1822, 0.3574, 0.6369], ["Ti", 0.2347, 0.1929, 0.8324], ["Ti", 0.0778, 0.6297, 0.9158], ["O", 0.8734, 0.9036, 0.4933], ["Ti", 0.1061, 0.4112, 0.6848], ["O", 0.1767, 0.1244, 0.6412], ["Ti", 0.7843, 0.9212, 0.7918], ["O", 0.826, 0.7565, 0.8139], ["O", 0.3964, 0.1312, 0.9485], ["O", 0.6444, 0.8619, 0.809], ["O", 0.0258, 0.3812, 0.7391], ["Ti", 0.5379, 0.1114, 0.9261], ["O", 0.11, 0.5918, 0.9763], ["O", 0.695, 0.7224, 0.522], ["Ti", 0.5621, 0.6793, 0.5427], ["Ti", 0.887, 0.8543, 0.9284], ["O", 0.1127, 0.8653, 0.6749]]}, "structure_after_r2scan": {"lattice_angstrom": [[11.81, 0.0, 0.0], [0.0, 11.81, 0.0], [0.0, 0.0, 31.766]], "sites_fractional": [["In", 0.9891, 0.0098, 0.4602], ["In", 0.2305, 0.2403, 0.4587], ["In", 0.0094, 0.4793, 0.4715], ["In", 0.2609, 0.7524, 0.4645], ["In", 0.5066, 0.9875, 0.4699], ["In", 0.7578, 0.2573, 0.47], ["In", 0.4629, 0.4855, 0.4609], ["In", 0.7756, 0.765, 0.4651], ["P", 0.1176, 0.372, 0.4129], ["P", 0.3821, 0.1198, 0.4227], ["P", 0.1239, 0.8764, 0.4209], ["P", 0.3694, 0.6282, 0.4126], ["P", 0.6235, 0.38, 0.4228], ["P", 0.8594, 0.1302, 0.4152], ["P", 0.6264, 0.8681, 0.4192], ["P", 0.8844, 0.617, 0.4236], ["In", 0.9934, 0.2452, 0.37], ["In", 0.2516, 0.9992, 0.3737], ["In", 0.0008, 0.7472, 0.374], ["In", 0.2453, 0.4984, 0.3702], ["In", 0.5024, 0.2509, 0.3741], ["In", 0.7435, 0.9957, 0.3713], ["In", 0.5023, 0.7496, 0.3709], ["In", 0.7505, 0.5032, 0.3744], ["P", 0.125, 0.125, 0.3253], ["P", 0.375, 0.375, 0.3253], ["P", 0.125, 0.625, 0.3253], ["P", 0.375, 0.875, 0.3253], ["P", 0.625, 0.125, 0.3253], ["P", 0.875, 0.375, 0.3253], ["P", 0.625, 0.625, 0.3253], ["P", 0.875, 0.875, 0.3253], ["In", 0.0, 0.0, 0.2788], ["In", 0.25, 0.25, 0.2788], ["In", 0.0, 0.5, 0.2788], ["In", 0.25, 0.75, 0.2788], ["In", 0.5, 0.0, 0.2788], ["In", 0.75, 0.25, 0.2788], ["In", 0.5, 0.5, 0.2788], ["In", 0.75, 0.75, 0.2788], ["P", 0.125, 0.375, 0.2324], ["P", 0.375, 0.125, 0.2324], ["P", 0.125, 0.875, 0.2324], ["P", 0.375, 0.625, 0.2324], ["P", 0.625, 0.375, 0.2324], ["P", 0.875, 0.125, 0.2324], ["P", 0.625, 0.875, 0.2324], ["P", 0.875, 0.625, 0.2324], ["In", 0.0, 0.25, 0.1859], ["In", 0.25, 0.0, 0.1859], ["In", 0.0, 0.75, 0.1859], ["In", 0.25, 0.5, 0.1859], ["In", 0.5, 0.25, 0.1859], ["In", 0.75, 0.0, 0.1859], ["In", 0.5, 0.75, 0.1859], ["In", 0.75, 0.5, 0.1859], ["P", 0.125, 0.125, 0.1394], ["P", 0.375, 0.375, 0.1394], ["P", 0.125, 0.625, 0.1394], ["P", 0.375, 0.875, 0.1394], ["P", 0.625, 0.125, 0.1394], ["P", 0.875, 0.375, 0.1394], ["P", 0.625, 0.625, 0.1394], ["P", 0.875, 0.875, 0.1394], ["In", 0.0073, 0.9927, 0.0916], ["In", 0.2506, 0.2493, 0.0943], ["In", 0.9986, 0.4995, 0.0935], ["In", 0.2505, 0.7511, 0.0915], ["In", 0.4948, 0.0035, 0.0943], ["In", 0.7516, 0.2514, 0.0946], ["In", 0.5028, 0.5002, 0.0912], ["In", 0.7496, 0.7479, 0.092], ["P", 0.1236, 0.3702, 0.049], ["P", 0.3784, 0.1334, 0.046], ["P", 0.1455, 0.8887, 0.0415], ["P", 0.3683, 0.6158, 0.0428], ["P", 0.6467, 0.3847, 0.0455], ["P", 0.8784, 0.1273, 0.0494], ["P", 0.6138, 0.8741, 0.0486], ["P", 0.8771, 0.6214, 0.0439], ["In", 0.0083, 0.2419, 0.0023], ["In", 0.2696, 0.0358, 0.9856], ["In", 0.0358, 0.7289, 0.0087], ["In", 0.239, 0.486, 0.9975], ["In", 0.5243, 0.2499, 0.0049], ["In", 0.7382, 0.0106, 0.0098], ["In", 0.4749, 0.7669, 0.0025], ["In", 0.7953, 0.4731, 0.9927], ["O", 0.4974, 0.4212, 0.7753], ["O", 0.851, 0.9054, 0.9809], ["O", 0.1686, 0.5037, 0.8955], ["O", 0.5696, 0.7081, 0.9543], ["O", 0.2929, 0.3555, 0.9588], ["Ti", 0.0081, 0.2048, 0.728], ["O", 0.8675, 0.8622, 0.7452], ["O", 0.3953, 0.0861, 0.743], ["O", 0.9392, 0.5165, 0.9088], ["O", 0.9404, 0.6926, 0.7059], ["O", 0.2462, 0.4594, 0.705], ["Ti", 0.7072, 0.4492, 0.663], ["O", 0.0292, 0.9654, 0.6077], ["Ti", 0.9687, 0.1424, 0.8376], ["O", 0.9968, 0.0529, 0.7098], ["O", 0.3676, 0.5876, 0.641], ["Ti", 0.2959, 0.848, 0.9166], ["O", 0.4895, 0.8115, 0.5631], ["O", 0.2815, 0.97, 0.6831], ["Ti", 0.2394, 0.4681, 0.8478], ["O", 0.1063, 0.0895, 0.8504], ["O", 0.9068, 0.3357, 0.4941], ["O", 0.8458, 0.8952, 0.5788], ["Ti", 0.0462, 0.3997, 0.796], ["Ti", 0.9064, 0.3606, 0.9039], ["O", 0.3652, 0.8814, 0.4923], ["O", 0.5652, 0.5732, 0.5818], ["O", 0.2573, 0.228, 0.5609], ["O", 0.1119, 0.1367, 0.9663], ["O", 0.2178, 0.7215, 0.9149], ["O", 0.2579, 0.7003, 0.711], ["O", 0.2033, 0.9731, 0.9239], ["O", 0.0276, 0.5806, 0.5286], ["Ti", 0.6155, 0.3924, 0.9059], ["O", 0.909, 0.3512, 0.9654], ["P", 0.9308, 0.8753, 0.6139], ["O", 0.1784, 0.3215, 0.8235], ["Ti", 0.8018, 0.9958, 0.533], ["O", 0.2723, 0.0461, 0.8055], ["O", 0.6697, 0.1436, 0.6892], ["O", 0.968, 0.9863, 0.9092], ["Ti", 0.1849, 0.9605, 0.6333], ["Ti", 0.2914, 0.1234, 0.6995], ["O", 0.3761, 0.3817, 0.5888], ["O", 0.0973, 0.1392, 0.4861], ["O", 0.5439, 0.2234, 0.8938], ["O", 0.865, 0.1181, 0.638], ["O", 0.6334, 0.2409, 0.5154], ["Ti", 0.7133, 0.1756, 0.632], ["P", 0.7225, 0.153, 0.7334], ["O", 0.642, 0.2215, 0.7627], ["Ti", 0.9151, 0.5729, 0.8506], ["O", 0.973, 0.2148, 0.8917], ["O", 0.7294, 0.0346, 0.7531], ["Ti", 0.6901, 0.7085, 0.8212], ["Ti", 0.0044, 0.1569, 0.6289], ["O", 0.5745, 0.1936, 0.6049], ["O", 0.719, 0.6583, 0.7589], ["O", 0.8692, 0.0278, 0.8241], ["Ti", 0.5308, 0.8912, 0.8528], ["O", 0.7749, 0.7646, 0.9157], ["O", 0.5483, 0.5363, 0.8898], ["O", 0.3476, 0.567, 0.8294], ["O", 0.1342, 0.5164, 0.807], ["O", 0.0055, 0.2254, 0.5786], ["Ti", 0.2207, 0.8456, 0.7193], ["O", 0.5908, 0.7471, 0.8669], ["O", 0.125, 0.3478, 0.5126], ["Ti", 0.3389, 0.5797, 0.6964], ["O", 0.3678, 0.8744, 0.968], ["Ti", 0.0073, 0.2348, 0.5213], ["Ti", 0.3859, 0.9119, 0.549], ["Ti", 0.2677, 0.3748, 0.5388], ["Ti", 0.6574, 0.6578, 0.915], ["P", 0.3717, 0.0006, 0.7792], ["O", 0.4653, 0.6129, 0.5046], ["O", 0.373, 0.3914, 0.8735], ["O", 0.7346, 0.0916, 0.5773], ["P", 0.1542, 0.6069, 0.5237], ["O", 0.8919, 0.1122, 0.5148], ["O", 0.5853, 0.9801, 0.8933], ["O", 0.9434, 0.4062, 0.8427], ["O", 0.227, 0.5283, 0.5521], ["O", 0.4028, 0.2272, 0.8137], ["O", 0.8, 0.5695, 0.6479], ["Ti", 0.9841, 0.9018, 0.7084], ["O", 0.4841, 0.5966, 0.7193], ["O", 0.5915, 0.3716, 0.8432], ["O", 0.2767, 0.9243, 0.591], ["O", 0.3886, 0.8615, 0.8718], ["O", 0.5169, 0.3568, 0.9504], ["O", 0.0127, 0.2663, 0.6728], ["O", 0.9257, 0.5688, 0.7886], ["Ti", 0.4642, 0.4965, 0.6121], ["Ti", 0.9363, 0.6362, 0.6536], ["Ti", 0.4837, 0.5039, 0.8386], ["O", 0.6341, 0.122, 0.974], ["O", 0.4612, 0.0454, 0.5383], ["O", 0.7609, 0.6032, 0.8567], ["Ti", 0.288, 0.2586, 0.6162], ["O", 0.1785, 0.5778, 0.4761], ["O", 0.4764, 0.987, 0.8068], ["Ti", 0.8708, 0.6895, 0.7599], ["O", 0.3682, 0.2086, 0.6631], ["O", 0.2711, 0.1905, 0.8896], ["O", 0.7012, 0.5128, 0.9401], ["O", 0.1715, 0.1854, 0.7259], ["Ti", 0.3743, 0.2908, 0.9193], ["O", 0.998, 0.222, 0.7906], ["O", 0.6933, 0.455, 0.7197], ["O", 0.9716, 0.7502, 0.6118], ["O", 0.0955, 0.8642, 0.7491], ["O", 0.838, 0.21, 0.7316], ["O", 0.6626, 0.009, 0.5087], ["O", 0.884, 0.8907, 0.6584], ["O", 0.5701, 0.6043, 0.8061], ["O", 0.0169, 0.6771, 0.8662], ["O", 0.039, 0.524, 0.6583], ["Ti", 0.5978, 0.1335, 0.5519], ["O", 0.336, 0.8875, 0.7598], ["Ti", 0.0861, 0.0769, 0.9114], ["O", 0.7583, 0.3211, 0.6386], ["Ti", 0.5357, 0.2877, 0.7989], ["O", 0.7596, 0.3313, 0.899], ["Ti", 0.5934, 0.5418, 0.7504], ["O", 0.3503, 0.365, 0.4906], ["O", 0.5568, 0.4414, 0.6514], ["O", 0.0005, 0.7553, 0.9453], ["O", 0.1937, 0.7304, 0.528], ["O", 0.1825, 0.3511, 0.6339], ["Ti", 0.2591, 0.1877, 0.834], ["Ti", 0.0882, 0.6275, 0.9156], ["O", 0.8703, 0.8994, 0.4905], ["Ti", 0.1122, 0.4073, 0.6823], ["O", 0.1738, 0.1169, 0.6374], ["Ti", 0.7937, 0.9284, 0.7908], ["O", 0.8414, 0.7706, 0.8117], ["O", 0.4073, 0.134, 0.9497], ["O", 0.6573, 0.869, 0.8101], ["O", 0.0408, 0.3767, 0.7376], ["Ti", 0.5463, 0.1034, 0.9256], ["O", 0.1114, 0.5897, 0.9758], ["O", 0.6886, 0.7114, 0.5164], ["Ti", 0.5576, 0.6812, 0.5404], ["Ti", 0.8909, 0.8543, 0.9314], ["O", 0.113, 0.8562, 0.6712]]}, "definitions": "The barrier for holes is the channel's valence edge less the insulator's, and that for electrons is the insulator's conduction edge less the channel's. By our own rule, the glass's valence edge passes over one filled level for every 20 anions, which in oxides usually puts it 0.2 to 0.7 eV under the highest, and with nitrogen can put it further. Its conduction edge passes over up to as many empty levels that are spread over fewer than ten atoms.", "run_times": ["r²SCAN and HSE06 on the channel's crystal in our DFT code (8 atoms): 28 s on 16 vCPUs (AMD EPYC).", "melt, quench and vibrations of the glass with PET-MAD, 6 runs (107 atoms): 1,741 to 2,108 s each on 4 vCPUs (AMD EPYC).", "r²SCAN relaxation of the glass in our DFT code, 6 runs (107 atoms): 352 to 681 s each on 16 vCPUs (AMD EPYC, Intel Xeon).", "levels of the glass in our DFT code, once with HSE06 and twice with dielectric-dependent PBE0, 6 runs (107 atoms): 315 to 547 s each on 16 vCPUs (AMD EPYC, Intel Xeon).", "melt and quench of the insulator on the channel with PET-MAD, 10 runs (234 atoms): 534 to 1,505 s each on 16 vCPUs (AMD EPYC, Intel Xeon).", "r²SCAN relaxation of the stack in our DFT code, 10 runs (234 atoms): 220 to 837 s each on 16 vCPUs (AMD EPYC, Intel Xeon)."]}